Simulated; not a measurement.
{"formula": "NdOCl", "space_group": "P4/nmm", "property": "point defect", "of": {"defect": "interstitial Nd"}, "method": {"name": "HSE06 supercell at one k-point, with the atoms held where r²SCAN left them after a search in PBEsol, and corrected for its size, with the 4f electrons of Nd held in the core, as many as Nd³⁺ has", "program": "VASP 6.6.1, with our DFT code for the band gap and the permittivities, and pydefect 0.10.1 for the correction", "known_error": "This sort of defect wasn't checked systematically, but donors' levels deeper than 0.1 eV were 0.3 eV from measured ones on average, and anion vacancies' 0.5 eV; any level at which the 4f shell of Nd gains or loses an electron is missing, and so is any charge that needs one."}, "notes": ["Charges from +3 to −3 were calculated, in a supercell of 48 atoms whose images lie 10.6 Å apart. There, at one mean-value k-point, away from Γ, VASP relaxed 20 defect structures with PBEsol, and then, with r²SCAN, the best at each charge that the defect held. A relaxation stops, often at its first step in the second functional, once it is predicted to gain under 4 meV more in the first or 8 meV in the second, and that gain is counted. One that runs out of steps may have up to 50 meV left. The size correction (after Kumagai and Oba) uses a static permittivity of 10.1 to 15.4 by axis.", "The remaining notes are on the crystal's structure and ground state.", "Nd is calculated as trivalent, with its 4f electrons held in the core, so their moment and levels are left out. Its PAW file is pslibrary's, regenerated with an added f projector that was set by agreement with VASP.", "The gap in r²SCAN is usually too narrow, but the 4f levels that are left out, above all Pr's and Tb's, can really lie inside a wide gap, and make the real one narrower still."], "caution": "Some of these results are doubtful; see the notes after them.", "values": {"host_band_gap_eV": 6.07, "stable_charges": [3, 2, 1, 0, -1, -2], "transition_levels": [{"charges": "+3/+2", "above_valence_band_eV": 3.6, "below_conduction_band_eV": 2.46}, {"charges": "+2/+1", "above_valence_band_eV": 3.8, "below_conduction_band_eV": 2.27}, {"charges": "+1/0", "above_valence_band_eV": 4.81, "below_conduction_band_eV": 1.26}, {"charges": "0/-1", "above_valence_band_eV": 5.1, "below_conduction_band_eV": 0.96}, {"charges": "-1/-2", "above_valence_band_eV": 5.72, "below_conduction_band_eV": 0.35}]}, "structure": {"origin_choice": 2, "cell": {"a": 4.051, "c": 6.805}, "sites": [["Nd", "2c", 0.25, 0.25, 0.1739], ["O", "2a", 0.75, 0.25, 0], ["Cl", "2c", 0.25, 0.25, 0.6284]], "relaxed_in": "r²SCAN", "starting_structure": "a measured one from the Crystallography Open Database"}, "ground_state": {"method": "r²SCAN", "program": "our DFT code", "energy_above_hull_meV_per_atom": 0, "magnetic_order_without_4f_moments": "none"}, "notes_on_the_results": {"notes": ["VASP then ran HSE06 on seven of the defect's structures and on the perfect cell, with the atoms held. Those are the states that were stable in r²SCAN or might become so, and the hybrid hasn't tested any other charge. The valence-band top is the perfect cell's highest level, moved by r²SCAN's step from its k-point to the true top, and the gap of 6.1 eV is HSE06's by our DFT code. The 4f electrons of Nd are held in the core, so any band edge, level or trapping that they would bring is left out.", "As the Fermi level rises through the gap, the defect's charge goes from +3 to +2, then +1, then 0, then −1, then −2. (+3/+2) lies 3.60 eV above the valence-band top and 2.46 eV below the conduction-band bottom. (+2/+1) lies 3.80 eV above the valence-band top and 2.27 eV below the conduction-band bottom. (+1/0) lies 4.81 eV above the valence-band top and 1.26 eV below the conduction-band bottom. (0/−1) lies 5.10 eV above the valence-band top and 0.96 eV below the conduction-band bottom. (−1/−2) lies 5.72 eV above the valence-band top and 0.35 eV below the conduction-band bottom.", "Counting from the valence-band top, the study from r²SCAN's energies, in the same gap, has (+3/+2) at 3.60 eV; (+2/+1) at 3.84 eV; (+1/0) at 4.88 eV; (0/−1) at 5.31 eV; (−1/−2) at 5.68 eV.", "At a charge of +3, it has 4 O at 2.30 to 2.68 Å and 3 Cl at 2.57 to 3.06 Å, and one Cl atom has moved 1.9 Å away from it. At a charge of +2, with one unpaired electron and 59% of the atoms' spin on one Nd, it has 4 O at 2.42 to 2.71 Å and 3 Cl at 2.61 to 3.07 Å, and one Cl atom has moved 2.0 Å away from it. At a charge of +1, with two unpaired electrons and 57% of the atoms' spin on one Nd, it has 4 O at 2.51 to 2.75 Å and 3 Cl at 2.64 to 3.10 Å, and one Cl atom has moved 2.1 Å away from it. At a charge of 0, with one unpaired electron and 54% of the atoms' spin on one Nd, it has 4 O at 2.56 to 2.77 Å, 3 Cl at 2.67 to 3.15 Å and 3 Nd at 3.10 Å, and one Cl atom has moved 2.2 Å away from it. At a charge of −1, it has 1 O at 2.51 Å, 1 Nd at 2.56 Å and 4 Cl at 2.69 to 2.82 Å.", "At a charge of −1, HSE06 leaves a force of 0.7 eV/Å, net of any in the perfect cell, on an atom, so that state might gain up to some tenths of an eV by relaxing.", "Each charge's spin was chosen at a k-point that splits degenerate levels, and in PBEsol unless another came close there, so a higher one may be the true one. Only its likeliest places were calculated, so a lower one may have been missed. At a charge of +2, +1 and 0 it has pushed one Cl so far that it may have taken that atom's site, and left that atom as the interstitial. The two may then cost less apart. Only the nearest neighbours are listed, so longer bonds may be left out.", "In r²SCAN another spin lay about as low at a charge of 0 and −1. The hybrid wasn't run with that spin, so such a charge may be more stable than it seems here.", "The charge +2 is stable by only 0.10 eV, which is within this method's error, so it may not be stable at all. HSE06 often makes so wide a gap too narrow, by a few tenths of an eV or, in the widest, by over 2 eV, so levels may lie further from one edge or both than is given, and one just inside the true gap may be missed."]}, "run_times": {"this_property": ["Our DFT code, r²SCAN single point (6 atoms, 96 k-points): 6 s on 4 vCPUs (AMD EPYC).", "Our DFT code, HSE06 single point with band energies (6 atoms, 75 k-points, bands at 5 k-points): 35 s on 16 vCPUs (AMD EPYC).", "Our DFT code, r²SCAN single point with band energies (6 atoms, 245 k-points, bands at 4 k-points): 8 s on 4 vCPUs (AMD EPYC).", "Our DFT code, r²SCAN DFPT Γ-point phonons, permittivity and Born charges with their ground state (6 atoms, 96 k-points, 384-point k-mesh for the field's response in a reduced basis, 864-point k-mesh for the sum of the electric susceptibility): 1.7 min on 4 vCPUs (Intel Xeon 6975P-C).", "pydefect, finite-size charge corrections, 30 runs: 2 to 3 s each on 4 vCPUs, summing to 66 s.", "Its runs, timed or not, include those on the perfect crystal, and the semilocal search for the defect's structures."]}}